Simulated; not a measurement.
{"formula": "La4Bi2S9", "space_group": "Pnma", "property": "orbital make-up of the electronic states", "method": {"name": "r²SCAN+rVV10, with Löwdin's projections of the states", "program": "our DFT code", "known_error": "In our tests on 61 crystals, our DFT code and VASP agreed within 0.05 eV on a centre and 1 point on a share nine times in ten, but another choice of orbitals often changes a share by 10 to 60% of itself, and typically moves a centre by 0.1 eV, or by 0.3 for an early metal's d and 0.7 for a metal's p."}, "notes": ["Our DFT code projects the states on free atoms' orbitals, made orthogonal by Löwdin's method, and our own script averages over energy, so counts and shares are approximate.", "A shell's centre is the mean energy of the middle 80% of its filled states, over all its element's atoms, and its marks are the means around their 10% and 90% points. Its count includes its share of the bonds, so a formally empty shell has one too.", "Energies are from the valence-band top, and states are counted down to −12 eV, or −17 for La 5d, Bi 6s, Bi 6p and S 3p. A shell may have gaps between its marks, so its centre is a mean and needn't be a level. Weight in a distant band can pull a mark far out, and the centre too.", "The shares of the highest filled and the lowest empty state are means over any states that are degenerate with them. Those within 0.3 eV can differ, since a flatter band nearby can outweigh that state.", "The rest of the states lies in shells that aren't named, such as most elements' outer s, or in no orbital, as between the atoms. Most metals' empty p shells aren't projected on, so their neighbours' counts and shares take in part of that weight.", "The d shell of La is wide enough to take in part of the neighbours' states, so its weight in the filled states can be too high.", "The f shell of La is empty in the free atom, so its count is mixed in from other states, and its weight in the filled states depends much on the projection.", "r²SCAN puts the empty f levels of La too low, so their share of the lowest empty states can be too high.", "These states are calculated without spin–orbit coupling, which would split Bi 6p."], "caution": "The crystal's structure or ground state is in some doubt; see the notes after the results.", "structure": {"cell": {"a": 28.467, "b": 4.025, "c": 12.907}, "sites": [["La", "4c", 0.0509, 0.25, 0.2444], ["La", "4c", 0.1866, 0.25, 0.1124], ["La", "4c", 0.3075, 0.25, 0.9319], ["La", "4c", 0.3206, 0.25, 0.2674], ["Bi", "4c", 0.0606, 0.25, 0.5742], ["Bi", "4c", 0.4344, 0.25, 0.4445], ["S", "4c", 0.1341, 0.25, 0.9013], ["S", "4c", 0.1453, 0.25, 0.322], ["S", "4c", 0.1574, 0.25, 0.598], ["S", "4c", 0.2558, 0.25, 0.7358], ["S", "4c", 0.2687, 0.25, 0.469], ["S", "4c", 0.3881, 0.25, 0.6286], ["S", "4c", 0.4396, 0.25, 0.2115], ["S", "4c", 0.4602, 0.25, 0.9049], ["S", "4c", 0.4987, 0.25, 0.6119]], "relaxed_in": "r²SCAN+rVV10", "starting_structure": "a calculated one from the Materials Project"}, "values": {"filled_shells": {"La 5d": {"electrons_per_atom": 1.7, "centre_eV": null, "lower_mark_eV": null, "upper_mark_eV": -1.1}, "La 4f": {"electrons_per_atom": 0.2, "centre_eV": -1.54, "lower_mark_eV": -4.6, "upper_mark_eV": -0.5}, "Bi 6s": {"electrons_per_atom": 2.0, "centre_eV": -9.96, "lower_mark_eV": -13.4, "upper_mark_eV": -2.7}, "Bi 6p": {"electrons_per_atom": 2.1, "centre_eV": null, "lower_mark_eV": null, "upper_mark_eV": -1.9}, "S 3p": {"electrons_per_atom": 4.7, "centre_eV": -2.11, "lower_mark_eV": -4.2, "upper_mark_eV": -0.7}}, "shares_within_0.3_eV_of_the_valence_band_top_percent": {"S 3p": 84, "La 5d": 5, "Bi 6s": 4, "La 4f": 3, "Bi 6p": 1, "the rest": 3}, "shares_within_0.3_eV_of_the_conduction_band_bottom_percent": {"La 5d": 76, "S 3p": 10, "La 4f": 7, "Bi 6p": 1, "the rest": 6}, "shares_of_the_highest_filled_state_percent": {"S 3p": 86, "La 5d": 5, "La 4f": 3, "Bi 6s": 2, "Bi 6p": 1, "the rest": 3}, "shares_of_the_lowest_empty_state_percent": {"La 5d": 79, "S 3p": 9, "La 4f": 5, "the rest": 7}}, "ground_state": {"method": "r²SCAN+rVV10", "program": "our DFT code", "energy_above_hull_meV_per_atom": 13, "magnetic_order": "none"}, "notes_on_the_results": {"notes": ["Part of La 5d lies far down, among the s bands, which pull its lower mark down to −11.8 eV, and can pull its centre too, which comes out at −3.50 eV, so neither is given as a value.", "Part of Bi 6p lies far down, among the s bands, which pull its lower mark down to −12.2 eV, and can pull its centre too, which comes out at −4.51 eV, so neither is given as a value.", "The remaining notes are on the crystal's structure and ground state.", "Spin–orbit coupling narrows the gap in r²SCAN+rVV10 little, if at all. In our tests on such compounds of Pb, Bi or Po, that gap was typically 20 to 30% narrower than HSE06's, which may itself be too wide."]}, "run_times": {"this_property": ["Our DFT code, r²SCAN+rVV10 single point with density of states (60 atoms, 54 k-points, 210-point k-mesh for the density of states): 12 min on 16 vCPUs (AMD EPYC)."]}}